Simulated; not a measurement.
{"material": "amorphous Nb₀.₉B₀.₁O₂.₄ on 4H-SiC", "family": "amorphous insulators on GaN and silicon carbide", "design": {"channel": "4H-SiC", "host": "Nb", "guest": "B", "share": 0.1, "nitrogen": 0}, "what": "one cell of amorphous Nb₀.₉B₀.₁O₂.₄", "formula": "Nb27B3O72", "method": "Quenched from the melt with the learned potential PET-MAD, which also gave the vibrations, and relaxed with its cell in r²SCAN (our DFT code). The gap with vibrations is from one snapshot, so its difference from the gap at rest is noisy. A gap is at Γ. It passes over one filled level for every 20 anions, and up to as many empty ones that are spread over fewer than ten atoms. Our DFT code is version 0.2.0, and VASP is version 6.6.1, in our patched build r10. PET-MAD gives forces in two ways, as the gradient of its energy and by a quicker direct prediction, which needn't agree with it. This cell was quenched with the gradient, and the glasses in the method's own check against measurements with the direct forces. The optical permittivity is from r²SCAN in VASP.", "check_against_measurements": {"summary": "Barriers for holes were compared with 18 photoemission values from three groups, mostly of simple oxides on GaN. A change of insulator within one group's values was 0.63 eV off, against 1.03 eV for predicting no change, but among the metal oxides alone it was hardly better than predicting no change. Barriers for electrons failed the same check (1.6 eV off, no better than no change), and oxynitrides, the interface's own dipole and the other properties are unchecked.", "properties": {"barrier for holes": {"bar": "missed, with an error in a change of 0.63 eV, where 0.5 was allowed and predicting no change gives 1.03", "least_change_taken_as_resolved": "0.65 eV"}}, "failed": {"barrier for electrons": "an error in a change of 1.63 eV, against a bar of 0.50 and 1.60 for predicting no change"}}, "known_limit": "Against 12 measured cases on GaN and SiC, ten of this method's conduction edges were within about 0.8 eV, as often high as low. MgO's was about 3 eV too low, and that of an oxide of Al and Ti 1.5 eV too high. So a change in the barrier for electrons between insulators was no better than predicting none.", "caveats": ["By our own rule, a cell is partly crystallised if its cations' strongest Bragg peak is over half a perfect crystal's. Glassy ones have 0.15 to 0.4 of it, and some lie between.", "The hybrid's gaps of these glasses can miss those of real films by about 2 eV either way. Silica's is 9.9 eV against a measured 8.9 (Afanas'ev and Stesmans, 2000), and MgO's barriers on GaN are 2.3 eV for holes and 0.1 for electrons, against a measured 1.2 and 2.8 (Supardan and colleagues, 2019)."], "quench_ps": 14.1, "partly_crystallised": false, "density_g_cm3": 3.663, "optical_permittivity_zz": 4.0, "gap_ev": {"r2scan": 3.511, "hse06": 4.534, "dielectric_dependent_pbe0": 5.297, "dielectric_dependent_pbe0_with_vibrations": 4.961}, "cations": {"B": {"anions_around": 3.0, "median_bond_angstrom": 1.371}, "Nb": {"anions_around": 5.444, "median_bond_angstrom": 1.946}}, "largest_force_left_ev_angstrom": 0.047, "structure_from_learned_potential": {"lattice_angstrom": [[12.012, 0.0, 0.0], [0.0, 12.012, 0.0], [0.0, 0.0, 12.012]], "sites_fractional": [["O", 0.0247, 0.7678, 0.1379], ["O", 0.5317, 0.0232, 0.4262], ["O", 0.0567, 0.1254, 0.2174], ["O", 0.2433, 0.621, 0.9657], ["Nb", 0.9427, 0.6738, 0.7258], ["Nb", 0.4751, 0.0231, 0.5726], ["O", 0.7836, 0.9877, 0.6131], ["Nb", 0.6059, 0.7473, 0.1482], ["O", 0.5688, 0.9283, 0.6438], ["O", 0.1428, 0.9751, 0.8464], ["Nb", 0.0434, 0.4756, 0.216], ["O", 0.3014, 0.5367, 0.5175], ["O", 0.8671, 0.7949, 0.6505], ["O", 0.6792, 0.7819, 0.7774], ["O", 0.6568, 0.4544, 0.1913], ["Nb", 0.9545, 0.6015, 0.4314], ["Nb", 0.9072, 0.7755, 0.2437], ["Nb", 0.027, 0.0227, 0.3269], ["O", 0.3293, 0.9693, 0.5553], ["Nb", 0.9232, 0.0565, 0.6108], ["O", 0.0616, 0.5508, 0.0732], ["O", 0.4976, 0.1679, 0.6164], ["O", 0.9134, 0.7567, 0.401], ["B", 0.8002, 0.2242, 0.7328], ["O", 0.698, 0.2592, 0.697], ["O", 0.7438, 0.0698, 0.0252], ["O", 0.9682, 0.5984, 0.593], ["O", 0.9002, 0.4172, 0.174], ["O", 0.7986, 0.5616, 0.447], ["O", 0.6364, 0.7447, 0.998], ["O", 0.2839, 0.7732, 0.1279], ["O", 0.7644, 0.7425, 0.1861], ["O", 0.0645, 0.5958, 0.8019], ["Nb", 0.7159, 0.8402, 0.6426], ["O", 0.1087, 0.8792, 0.3176], ["O", 0.115, 0.6521, 0.4398], ["O", 0.3608, 0.5165, 0.3066], ["O", 0.6748, 0.7436, 0.5286], ["O", 0.6561, 0.4475, 0.5769], ["O", 0.9429, 0.6136, 0.2612], ["O", 0.4556, 0.3811, 0.6316], ["Nb", 0.6945, 0.6449, 0.8743], ["Nb", 0.5916, 0.3052, 0.5933], ["B", 0.3638, 0.8384, 0.0858], ["O", 0.5362, 0.2356, 0.0333], ["O", 0.3714, 0.1499, 0.9303], ["O", 0.5818, 0.5701, 0.8299], ["Nb", 0.2286, 0.9066, 0.4162], ["O", 0.1752, 0.5962, 0.2368], ["Nb", 0.2525, 0.6199, 0.3845], ["Nb", 0.4871, 0.4725, 0.2363], ["O", 0.3151, 0.7563, 0.3884], ["O", 0.2774, 0.799, 0.7585], ["O", 0.634, 0.2566, 0.4496], ["O", 0.1908, 0.082, 0.0376], ["O", 0.0267, 0.4669, 0.3757], ["O", 0.4677, 0.8482, 0.1378], ["O", 0.1621, 0.0494, 0.4161], ["Nb", 0.6482, 0.1716, 0.1073], ["Nb", 0.8776, 0.0957, 0.9431], ["O", 0.5722, 0.5593, 0.3748], ["O", 0.4014, 0.3828, 0.8667], ["O", 0.9588, 0.9736, 0.0129], ["B", 0.6079, 0.2719, 0.3387], ["O", 0.1226, 0.7811, 0.9537], ["O", 0.7616, 0.5424, 0.9878], ["O", 0.6727, 0.2238, 0.2582], ["O", 0.7531, 0.285, 0.0491], ["Nb", 0.2028, 0.9192, 0.6907], ["O", 0.9085, 0.9365, 0.2618], ["O", 0.2278, 0.2965, 0.0163], ["O", 0.3198, 0.0152, 0.7581], ["O", 0.9111, 0.0085, 0.8138], ["O", 0.9406, 0.0708, 0.4551], ["O", 0.885, 0.202, 0.6577], ["O", 0.1699, 0.8472, 0.5488], ["Nb", 0.7687, 0.4316, 0.0958], ["O", 0.4248, 0.4127, 0.1079], ["O", 0.5279, 0.6216, 0.167], ["Nb", 0.0042, 0.8775, 0.8953], ["O", 0.8139, 0.5986, 0.7701], ["Nb", 0.5021, 0.9551, 0.2825], ["O", 0.5097, 0.6139, 0.5996], ["O", 0.3505, 0.9561, 0.3107], ["O", 0.3501, 0.9029, 0.991], ["O", 0.5163, 0.3338, 0.3135], ["O", 0.9865, 0.204, 0.9971], ["Nb", 0.286, 0.0241, 0.9156], ["Nb", 0.3944, 0.5263, 0.6392], ["Nb", 0.1521, 0.68, 0.0889], ["Nb", 0.6509, 0.5854, 0.4961], ["O", 0.9, 0.77, 0.8793], ["Nb", 0.1947, 0.6765, 0.8281], ["O", 0.299, 0.5796, 0.7502], ["O", 0.0708, 0.8006, 0.7486], ["O", 0.1114, 0.338, 0.1902], ["O", 0.0658, 0.0134, 0.6464], ["O", 0.6004, 0.8376, 0.2924], ["Nb", 0.3857, 0.3072, 0.9858], ["O", 0.8163, 0.2044, 0.8414], ["Nb", 0.1138, 0.21, 0.086], ["O", 0.5539, 0.0568, 0.1785]]}, "structure_after_r2scan": {"lattice_angstrom": [[11.902, -0.252, 0.238], [-0.252, 12.047, 0.246], [0.238, 0.246, 11.689]], "sites_fractional": [["O", 0.02, 0.7731, 0.1141], ["O", 0.5025, 0.0236, 0.4394], ["O", 0.0493, 0.129, 0.213], ["O", 0.2567, 0.6226, 0.9733], ["Nb", 0.937, 0.7039, 0.7225], ["Nb", 0.4492, 0.0052, 0.5998], ["O", 0.7399, 0.9929, 0.6132], ["Nb", 0.6094, 0.761, 0.1731], ["O", 0.5323, 0.8856, 0.6345], ["O", 0.1514, 0.9845, 0.8458], ["Nb", 0.0453, 0.4697, 0.214], ["O", 0.3222, 0.5233, 0.5256], ["O", 0.8691, 0.8421, 0.6462], ["O", 0.6752, 0.8127, 0.7971], ["O", 0.6638, 0.4762, 0.2005], ["Nb", 0.9522, 0.5884, 0.4305], ["Nb", 0.912, 0.7731, 0.2443], ["Nb", 0.0194, 0.0128, 0.3225], ["O", 0.3024, 0.962, 0.5422], ["Nb", 0.9101, 0.0117, 0.6199], ["O", 0.0636, 0.5545, 0.0691], ["O", 0.5128, 0.1387, 0.6371], ["O", 0.9235, 0.7468, 0.4032], ["B", 0.8104, 0.2085, 0.7221], ["O", 0.7058, 0.239, 0.6969], ["O", 0.7521, 0.0925, 0.0253], ["O", 0.9519, 0.6262, 0.5939], ["O", 0.9036, 0.4063, 0.1688], ["O", 0.7989, 0.5423, 0.4504], ["O", 0.6618, 0.7852, 0.0246], ["O", 0.2834, 0.789, 0.1243], ["O", 0.7614, 0.7309, 0.2175], ["O", 0.0533, 0.6183, 0.7985], ["Nb", 0.693, 0.845, 0.6454], ["O", 0.0958, 0.8669, 0.3046], ["O", 0.1207, 0.6133, 0.4573], ["O", 0.3559, 0.501, 0.299], ["O", 0.6831, 0.7259, 0.5427], ["O", 0.6614, 0.4268, 0.5909], ["O", 0.9502, 0.6087, 0.2598], ["O", 0.4526, 0.3467, 0.6114], ["Nb", 0.7055, 0.6796, 0.9036], ["Nb", 0.5972, 0.2829, 0.591], ["B", 0.3723, 0.8561, 0.0886], ["O", 0.5265, 0.2257, 0.0064], ["O", 0.3623, 0.174, 0.883], ["O", 0.5845, 0.5996, 0.8961], ["Nb", 0.2154, 0.887, 0.4073], ["O", 0.1767, 0.5954, 0.2396], ["Nb", 0.2607, 0.6007, 0.3946], ["Nb", 0.49, 0.4724, 0.2271], ["O", 0.3096, 0.7461, 0.3922], ["O", 0.2597, 0.7857, 0.7412], ["O", 0.6353, 0.2503, 0.4389], ["O", 0.2085, 0.093, 0.0376], ["O", 0.0144, 0.4504, 0.3758], ["O", 0.4722, 0.8588, 0.145], ["O", 0.1524, 0.0341, 0.4028], ["Nb", 0.6459, 0.1879, 0.0912], ["Nb", 0.8919, 0.1007, 0.9362], ["O", 0.5651, 0.5523, 0.3945], ["O", 0.42, 0.4036, 0.8286], ["O", 0.9726, 0.9872, 0.017], ["B", 0.6125, 0.2754, 0.3263], ["O", 0.1366, 0.7759, 0.9419], ["O", 0.7908, 0.5762, 0.0035], ["O", 0.6834, 0.2429, 0.2398], ["O", 0.7274, 0.3223, 0.0245], ["Nb", 0.1894, 0.9202, 0.6794], ["O", 0.8999, 0.9293, 0.2491], ["O", 0.2482, 0.3076, 0.0061], ["O", 0.3353, 0.0004, 0.7401], ["O", 0.9074, 0.0049, 0.8148], ["O", 0.9282, 0.0281, 0.4573], ["O", 0.8814, 0.1625, 0.643], ["O", 0.1441, 0.8319, 0.5457], ["Nb", 0.7743, 0.4495, 0.0975], ["O", 0.4471, 0.415, 0.0875], ["O", 0.5243, 0.6319, 0.1779], ["Nb", 0.0115, 0.8702, 0.9179], ["O", 0.7975, 0.6364, 0.7664], ["Nb", 0.4954, 0.9685, 0.2914], ["O", 0.5194, 0.5777, 0.6392], ["O", 0.3399, 0.9518, 0.3028], ["O", 0.3668, 0.9296, 0.9937], ["O", 0.5181, 0.331, 0.3029], ["O", 0.0059, 0.2124, 0.9858], ["Nb", 0.292, 0.0359, 0.9062], ["Nb", 0.3982, 0.4853, 0.6601], ["Nb", 0.1585, 0.6833, 0.0905], ["Nb", 0.6513, 0.5713, 0.5121], ["O", 0.8919, 0.7761, 0.9011], ["Nb", 0.2027, 0.6584, 0.826], ["O", 0.2791, 0.5487, 0.7509], ["O", 0.0478, 0.8326, 0.7543], ["O", 0.1233, 0.3408, 0.1834], ["O", 0.0702, 0.0164, 0.6362], ["O", 0.6006, 0.8573, 0.3059], ["Nb", 0.3996, 0.3204, 0.9586], ["O", 0.8463, 0.2148, 0.8307], ["Nb", 0.1233, 0.2144, 0.0839], ["O", 0.5501, 0.0796, 0.1864]]}, "run_times": ["r²SCAN and HSE06 on the channel's crystal in our DFT code (8 atoms): 8 s on 16 vCPUs (Intel Xeon).", "melt and quench of the insulator on the channel with PET-MAD, 10 runs (275 atoms): 744 to 1,250 s each on 16 vCPUs (AMD EPYC, Intel Xeon).", "r²SCAN relaxation of the stack in our DFT code, 10 runs (371 atoms): 296 to 880 s each on 16 vCPUs (Intel Xeon).", "melt, quench and vibrations of the glass with PET-MAD, on its energy's gradient, 6 runs (102 atoms): 3,008 to 3,719 s each on 4 vCPUs (AMD EPYC).", "r²SCAN relaxation of the glass in our DFT code, 6 runs (102 atoms): 247 to 1,362 s each on 16 vCPUs (AMD EPYC, Intel Xeon).", "levels of the glass in our DFT code, once with HSE06 and twice with dielectric-dependent PBE0, 6 runs (102 atoms): 253 to 508 s each on 16 vCPUs (AMD EPYC)."]}